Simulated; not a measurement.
{"formula": "KScH2As2O8", "space_group": "C2/c", "property": "lattice thermal conductivity", "of": {"temperature_K": 600}, "method": {"name": "the phonons' Boltzmann equation with three-phonon, four-phonon and isotope scattering, and wave-like tunnelling between branches, on forces from r²SCAN", "program": "The DFT code, phono3py 4.13 and FourPhonon 1.3, with our own scripts for the force constants", "known_error": "In our tests near 300 K, some in PBEsol, crystals that were too anharmonic for this method or had imaginary modes came out at 0.3 to 4 times the measured value."}, "notes": ["An element's sites are numbered in the order in which the structure lists them.", "Wavevectors q are in the reciprocal axes of the conventional cell. After ≡ comes the shortest equivalent one.", "The remaining notes are on the crystal's structure and ground state.", "The gap in r²SCAN is typically 20 to 30% too narrow, by our tests."], "caution": "Some of these results are doubtful; see the notes after them.", "values": {"conductivity_W_per_m_K": null}, "structure": {"cell": {"a": 8.42, "b": 10.579, "c": 9.198, "beta": 109.72}, "sites": [["K", "4c", 0.25, 0.25, 0], ["Sc", "4e", 0, 0.1406, 0.25], ["H", "8f", 0.1837, 0.4857, 0.5444], ["As", "8f", 0.2235, 0.0968, 0.6393], ["O", "8f", 0.0523, 0.1363, 0.4899], ["O", "8f", 0.1389, 0.4867, 0.4297], ["O", "8f", 0.1824, 0.0031, 0.7696], ["O", "8f", 0.1832, 0.2742, 0.2656]], "relaxed_in": "r²SCAN", "starting_structure": "a measured one from the Crystallography Open Database"}, "ground_state": {"method": "r²SCAN", "program": "dft", "energy_above_hull_meV_per_atom": 0, "magnetic_order": "none"}, "notes_on_the_results": {"notes": ["The conductivity isn't settled, since the calculation gives its phonons a mean width of 21.7% of their frequencies, counting none as over 100%, which is too wide for the method, whose limit is 8%. That width may be the method's error, since the crystal has stiff bonds, with phonons up to 3241 cm⁻¹, and where such bonds swing, as in a molecular ion, this method can overstate four-phonon scattering. Without four-phonon scattering, whose calculated rates are unsure once they are so high, the mean width would be 6.1%. The fitted force constants give no imaginary phonon.", "The solution itself came to 1.26 W/(m K), as a mean over directions. That and the figures below may be far off, and count as no values. In our tests, crystals that were too anharmonic mostly came out at 0.4 to 0.9 times their measured conductivities, but CuI at 4 times. The force constants were fitted to the forces in 70 randomly displaced supercells, with Born charges found by perturbation theory with r²SCAN.", "By direction, the solution came to 0.93 W/(m K) along a, 1.08 along b and 1.72 along c, and its principal values are 0.93, 1.08 and 1.78. The lowest lies 4° from a.", "The heat capacity is 2.54 MJ/(m³ K). In displacements as large as classical thermal motion's, the cubic forces are 24% of the harmonic ones. The strongest bonds set that figure, which says little of a loosely held atom. Over all the modes, most of which carry little heat, the phonons' widths are on average 21.7% of their frequencies, and would be 6.1% without four-phonon scattering. Four-phonon collisions make 48% of the scattering of those that carry the heat.", "Half of the heat is carried by phonons below 87 cm⁻¹, and nine tenths below 388, in a spectrum that reaches 3241 and whose widest gap runs from 1248 to 3181. Half is carried by free paths of over 0.52 nm, in modes that hold 4.7% of the heat capacity. Half is carried by phonons that are faster than 1.8 km/s, and half by those that live longer than 0.33 ps. These medians follow whichever modes still carry the heat, so more scattering can raise them.", "By frequency, in steps of 50 cm⁻¹ from zero, the shares of the heat are 36, 18, 9, 7, 7, 5, 5, 6 and 4%, with 4% above 450. By branch, counted from the lowest at each wavevector, the first 6 carry 12, 16, 10, 5, 2 and 3%, and the other 78 together 52%.", "These are the 8 modes with the largest shares of the heat on this mesh of 250 wavevectors, each with its number of equivalent wavevectors, its frequency, speed and lifetime, and their joint share: branch 2 at q = (0, 1/5, 0), ×2, 21 cm⁻¹, 3.0 km/s, 5.5 ps, 2.5%; branch 3 at q = (0, 1/5, 0), ×2, 38 cm⁻¹, 5.5 km/s, 1.6 ps, 2.4%; branch 2 at q = (1/5, 1/5, 0), ×4, 27 cm⁻¹, 2.6 km/s, 3.0 ps, 2.2%; branch 3 at q = (0, 0, 1/5), ×2, 46 cm⁻¹, 5.0 km/s, 1.3 ps, 2.2%; branch 1 at q = (0, 0, 1/5), ×2, 20 cm⁻¹, 2.7 km/s, 3.7 ps, 1.8%; branch 2 at q = (0, 1/5, 1/5), ×4, 35 cm⁻¹, 3.3 km/s, 1.5 ps, 1.6%; branch 1 at q = (0, 1/5, 1/5), ×4, 28 cm⁻¹, 2.7 km/s, 2.1 ps, 1.6%; branch 1 at q = (1/5, 0, 0), ×2, 22 cm⁻¹, 2.7 km/s, 2.8 ps, 1.4%. The modes nearest Γ also stand for the longer waves that the mesh misses, so their shares, and those of the lowest frequencies, depend on the mesh. The four-phonon rates are sampled at random, so the lifetime and share of a mode that is scattered mostly that way can be far off.", "It would be 24% higher without four-phonon scattering, the same with one isotope of each element, and the same by relaxation times, which treat every collision as resisting the flow. Tunnelling between modes gives 80% of it, or 1.0 W/(m K), which is left out of the shares of the heat above. Our own correction for the longest sound waves, which phono3py's mesh samples poorly, gives 2% of the conductivity. In grains of 100 nm, whose walls scatter every phonon, it is 1.26 W/(m K), or 100% as much. That includes 1.0 W/(m K) of tunnelling, which was calculated again with the walls' scattering added to the modes' widths. Of the heat in those grains, tunnelling aside, half is carried below 90 cm⁻¹ and nine tenths below 390, and the lowest three branches carry 36%. With tunnelling, the conductivity within such a grain is 0.93 W/(m K) along a, 1.07 along b and 1.71 along c. Tunnelling isn't calculated again for the mean values without four-phonon scattering and with one isotope of each element, but is held at 1.0 W/(m K).", "By the fitted force constants, the lowest optical mode at Γ is 42 cm⁻¹, with 61% of its kinetic energy on K and 33% on O (14% on O2); and the lowest mode of the waves that double the cell, at the zone-boundary point q = (1, 0, 0) ≡ (0, 1, 0), is 34 cm⁻¹, with 44% of its kinetic energy on O (19% on O4 and 14% on O3), 37% on As and 15% on K. Under 40 cm⁻¹ the fit can be off by tens of cm⁻¹, and can hide a weak instability. A mode can be low because its atoms are heavy, so these shares needn't show which atom is held most loosely.", "At 600 K its phonons are strongly damped. Heat then also shifts their frequencies, which is left out, and can change the value by a third or more. The widths and the four-phonon share may be too high, and the conductivity too low, since the crystal has stiff bonds, with phonons up to 3241 cm⁻¹, and where such bonds swing, as in a molecular ion, this method can overstate four-phonon scattering. Hydrogen's zero-point motion is large, and its effect on the force constants is left out. In our test, r²SCAN gave LiH 1.5 times its measured conductivity, and NaH 3 times a pressed pellet's.", "A separate calculation of its harmonic spectrum, by frozen waves, found no imaginary mode at its own wavevectors."]}, "run_times": {"this_property": ["Drawing of randomly displaced supercells: 3 s on 4 vCPUs (Intel Xeon).", "r²SCAN single point, 74 runs: from 7 s (84 atoms, 4 k-points) to 43 s (140 atoms, 6 k-points) on 16 vCPUs, summing to 19 min.", "r²SCAN DFPT permittivity and Born charges with their ground state (28 atoms, 30 k-points, further k-points of its own for the field's response): 23 s on 16 vCPUs (AMD EPYC).", "phono3py and FourPhonon, phonon Boltzmann transport with three-phonon scattering and randomly sampled four-phonon processes, after a fit of force constants to given forces (28 atoms, 250 three-phonon q-points): 14 min on 16 vCPUs (AMD EPYC).", "Together these used 9.1 vCPU-hours."]}}